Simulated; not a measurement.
{"material": "Re(0001) on PbWO₄(101) (scheelite structure)", "family": "metal films on oxides and halides", "design": {"metal": "Re(0001)", "substrate": "PbWO4(101)"}, "interface": "Re(0001) on PbWO₄(101) (scheelite structure)", "metal_structure": "hcp", "model": "A clean film on a clean face, at 0 K. It is strained to a common cell with at least six of its atoms to a layer, and never to a smaller one or a multiple of that, even where the two lattices match, so it usually meets the face at many different sites. The work of adhesion is the work to part them, or twice the metal's surface energy if that is less. The contact angle follows from it by the Young–Dupré equation.", "method": "r²SCAN+rVV10 with PAW at 450 eV, in the DFT code. The learned potential PET-MAD searched for the face's reconstruction and the film's placing, and DFT relaxed the lowest that it found, with the ceramic's lower half held and the film's outer layers rigid. There is no dipole correction. Each material's crystal and surface energy, and an insulator's band edges, were calculated once beforehand, and aren't among this design's timed runs.", "check_against_measurements": {"summary": "The work of adhesion was compared with published wetting, mostly read at second hand (Harding 1970, Ogino 1973, Li 1992, Gladkikh 2015, and others). Nearly all is of liquid drops, whose works were divided by 0.78, the median ratio of the liquids' measured tensions to the calculated surface energies. On 46 pairs, changes were 0.73 J/m² off, against 0.84 for predicting none, but changes of substrate alone were no better than predicting none, and Fe, Co and Ni on silica came out about 1 J/m² too low. So the least change is supported only for a change of metal. A single contact angle, fitted to all pairs, does better, at 0.60. Pairs that reacted in the laboratory were left out, though some are allowed here, such as Ti on MgO. The angle was not scored, and the height and the barrier are unchecked. Three pairs that were found later, on Y₂O₃ and BaTiO₃, were missed by 0.4 to 0.6 J/m², and leave those figures nearly as they are. Only 16 of the listed crystals were compared, so the rest are unchecked, as are films of Sb, Bi and compounds.", "properties": {"work of adhesion": {"bar": "missed, with an error in a change of 0.73 J/m² where at most 0.45 was allowed, and 73% of signs right where 80% were needed", "least_change_taken_as_resolved": "0.8 J/m²"}}, "failed": {"a work of adhesion's change between two substrates": "an error in a change of 0.68 J/m², against a bar of 0.45 and 0.60 for predicting no change"}}, "warnings": ["There is no Hubbard U, and no spin unless the metal is a magnet, so electrons that pass to the oxide's cations are poorly described.", "There is no spin–orbit coupling, which weakens the bonds of metallic bismuth, and lowers the conduction edge of a compound of lead or bismuth."], "work_of_adhesion_J_per_m2": 0.86, "work_to_part_J_per_m2": 0.86, "work_to_part_before_sides_relax_J_per_m2": 1.21, "work_to_part_by_PET_MAD_J_per_m2": 0.64, "given_back_as_sides_relax_J_per_m2": {"film": 0.07, "ceramic": 0.28}, "contact_angle_degrees": 137, "metal_surface_energy_J_per_m2": 3.21, "ceramic_surface_energy_mean_of_both_faces_J_per_m2": 0.5, "first_layer_above_highest_ceramic_atom_angstrom": 2.21, "first_layer_to_nearest_ceramic_atom": {"Re–Pb": {"least_angstrom": 2.68, "mean_angstrom": 3.55, "film_atoms": 16, "film_atoms_near_the_least": 4, "near_means_within_angstrom": 0.35}, "Re–O": {"least_angstrom": 2.16, "mean_angstrom": 3.08, "film_atoms": 16, "film_atoms_near_the_least": 4, "near_means_within_angstrom": 0.35}, "Re–W": {"least_angstrom": 3.5, "mean_angstrom": 4.27, "film_atoms": 16, "film_atoms_near_the_least": 3, "near_means_within_angstrom": 0.35}}, "in_the_top_angstrom_of_a_cell_of_the_bare_face": "3 O and 1 Pb", "area_angstrom2": 107.3, "film_principal_strains": [0.032, -0.0096], "angle_as_laid_between_film_shortest_in_plane_bond_and_face_shortest_repeat_degrees": 0.0, "k_mesh": [5, 2, 1], "electron_barrier_with_HSE06_edges_eV": 1.63, "ceramic_HSE06_gap_on_its_mesh_eV": 4.36, "barrier_range_over_the_middle_atoms_eV": 0.41, "barrier_definition": "The bulk's HSE06 conduction edge, lined up on the electrostatic potential at the slab's middle atoms, less the slab's r²SCAN+rVV10 Fermi level. The range is the span of those atoms' line-ups. That span is between single sites of a thin, relaxed slab, and isn't the mean's error. In 173 test designs the innermost atoms alone moved the mean by at most about 0.25 eV.", "bulk_HSE06_and_r2SCAN_edges_seconds_on_16_CPUs": 376, "crystals": ["PbWO₄ is indexed in I41/a, with a = 5.452 Å, c = 11.933 Å, as DFT relaxed it. It started from the Crystallography Open Database's entry 9009813, which PET-MAD relaxed first."], "structure_relaxed_by_PET_MAD": {"cell_angstrom": [[2.092, 5.035, 0.0], [-19.218, 5.035, 0.0], [0.0, 0.0, 28.707]], "elements": ["Pb", "Pb", "Pb", "O", "O", "O", "O", "O", "O", "O", "O", "O", "W", "W", "W", "O", "O", "O", "O", "O", "O", "W", "W", "W", "O", "O", "O", "O", "O", "O", "O", "O", "O", "Pb", "Pb", "Pb", "Pb", "Pb", "Pb", "O", "O", "O", "O", "O", "O", "O", "O", "O", "W", "W", "W", "O", "O", "O", "O", "O", "O", "W", "W", "W", "O", "O", "O", "O", "O", "O", "O", "O", "O", "Pb", "Pb", "Pb", "Re", "Re", "Re", "Re", "Re", "Re", "Re", "Re", "Re", "Re", "Re", "Re", "Re", "Re", "Re", "Re", "Re", "Re", "Re", "Re", "Re", "Re", "Re", "Re", "Re", "Re", "Re", "Re", "Re", "Re", "Re", "Re", "Re", "Re", "Re", "Re", "Re", "Re", "Re", "Re", "Re", "Re", "Re", "Re", "Re", "Re", "Re", "Re", "Re", "Re", "Re", "Re", "Re", "Re", "Re", "Re", "Re", "Re", "Re", "Re", "Re", "Re", "Re", "Re"], "positions_angstrom": [[-4.394, 4.64, 5.634], [-11.497, 4.64, 5.634], [-16.508, 9.675, 5.634], [0.214, 3.898, 5.5], [-6.89, 3.898, 5.5], [-13.993, 3.898, 5.5], [-2.516, 3.131, 6.036], [-9.619, 3.131, 6.036], [-14.631, 8.166, 6.036], [-2.346, 5.927, 6.412], [-9.449, 5.927, 6.412], [-16.553, 5.927, 6.412], [-0.858, 3.158, 6.676], [-7.962, 3.158, 6.676], [-12.973, 8.193, 6.676], [-0.282, 1.444, 6.914], [-5.293, 6.478, 6.914], [-12.396, 6.478, 6.914], [-4.953, 3.486, 7.589], [-12.057, 3.486, 7.589], [-17.068, 8.52, 7.589], [-4.372, 1.792, 7.921], [-9.384, 6.827, 7.921], [-16.487, 6.827, 7.921], [-0.746, 4.036, 8.24], [-7.85, 4.036, 8.24], [-14.953, 4.036, 8.24], [-2.745, 1.899, 8.644], [-7.756, 6.934, 8.644], [-14.86, 6.934, 8.644], [-3.301, 5.908, 9.067], [-10.404, 5.908, 9.067], [-17.508, 5.908, 9.067], [-0.826, 0.343, 9.182], [-5.837, 5.378, 9.182], [-12.941, 5.378, 9.182], [-2.181, 3.854, 10.36], [-9.297, 3.875, 10.247], [-14.329, 9.032, 10.535], [-4.711, 3.336, 10.571], [-12.009, 3.347, 10.6], [-16.778, 8.551, 10.66], [-0.246, 2.242, 10.874], [-7.349, 2.308, 10.593], [-12.434, 7.248, 11.548], [-0.255, 5.033, 11.738], [-7.456, 5.156, 11.261], [-14.17, 5.273, 11.827], [-5.838, 2.385, 11.568], [-10.711, 7.521, 11.934], [-17.845, 7.462, 11.622], [-2.822, 5.914, 12.059], [-9.989, 5.884, 12.183], [-17.082, 5.874, 11.836], [-2.873, 2.65, 12.873], [-9.89, 2.595, 12.661], [-14.667, 7.972, 12.88], [-2.781, 0.895, 13.207], [-7.171, 5.963, 12.828], [-13.959, 6.359, 13.212], [1.241, 3.049, 13.268], [-6.057, 3.426, 12.973], [-10.544, 8.473, 13.422], [-1.385, 0.742, 14.346], [-5.428, 6.207, 12.98], [-12.408, 6.34, 14.237], [-1.85, 5.214, 14.432], [-7.764, 5.194, 14.357], [-15.043, 5.718, 14.488], [-4.104, 4.459, 13.982], [-10.614, 4.49, 13.982], [-16.239, 9.694, 14.007], [-18.421, 10.636, 16.5], [-17.37, 13.113, 16.672], [-20.2, 12.822, 16.696], [-23.011, 12.496, 16.658], [-19.123, 15.339, 16.536], [-21.958, 15.026, 16.645], [-24.753, 14.75, 16.457], [-27.555, 14.336, 16.657], [-30.354, 14.003, 16.662], [-23.668, 17.238, 16.675], [-26.492, 16.901, 16.678], [-29.305, 16.563, 16.445], [-32.136, 16.219, 16.518], [-34.875, 15.955, 16.674], [-31.073, 18.739, 16.663], [-33.84, 18.416, 16.657], [-17.171, 11.528, 18.732], [-16.108, 14.071, 18.735], [-18.894, 13.759, 18.74], [-21.693, 13.425, 18.765], [-19.928, 11.196, 18.694], [-20.622, 15.937, 18.725], [-23.472, 15.613, 18.713], [-26.205, 15.285, 18.715], [-29.052, 15.006, 18.715], [-24.487, 13.119, 18.738], [-27.292, 12.783, 18.772], [-28.01, 17.49, 18.727], [-30.77, 17.154, 18.666], [-33.553, 16.858, 18.758], [-31.842, 14.682, 18.722], [-32.526, 19.38, 18.762], [-18.439, 10.587, 20.982], [-17.393, 13.104, 20.982], [-20.188, 12.79, 20.982], [-22.982, 12.475, 20.982], [-19.141, 15.307, 20.982], [-21.936, 14.993, 20.982], [-24.731, 14.678, 20.982], [-27.525, 14.363, 20.982], [-30.32, 14.049, 20.982], [-23.684, 17.195, 20.982], [-26.479, 16.881, 20.982], [-29.274, 16.566, 20.982], [-32.068, 16.251, 20.982], [-34.863, 15.937, 20.982], [-31.022, 18.769, 20.982], [-33.817, 18.454, 20.982], [-17.159, 11.531, 23.207], [-16.113, 14.049, 23.207], [-18.907, 13.734, 23.207], [-21.702, 13.419, 23.207], [-19.954, 11.216, 23.207], [-20.656, 15.937, 23.207], [-23.45, 15.622, 23.207], [-26.245, 15.307, 23.207], [-29.04, 14.993, 23.207], [-24.497, 13.104, 23.207], [-27.291, 12.79, 23.207], [-27.994, 17.51, 23.207], [-30.788, 17.195, 23.207], [-33.583, 16.881, 23.207], [-31.834, 14.678, 23.207], [-32.536, 19.398, 23.207]]}, "structure_relaxed_by_DFT": {"cell_angstrom": [[2.092, 5.035, 0.0], [-19.218, 5.035, 0.0], [0.0, 0.0, 28.707]], "elements": ["Pb", "Pb", "Pb", "O", "O", "O", "O", "O", "O", "O", "O", "O", "W", "W", "W", "O", "O", "O", "O", "O", "O", "W", "W", "W", "O", "O", "O", "O", "O", "O", "O", "O", "O", "Pb", "Pb", "Pb", "Pb", "Pb", "Pb", "O", "O", "O", "O", "O", "O", "O", "O", "O", "W", "W", "W", "O", "O", "O", "O", "O", "O", "W", "W", "W", "O", "O", "O", "O", "O", "O", "O", "O", "O", "Pb", "Pb", "Pb", "Re", "Re", "Re", "Re", "Re", "Re", "Re", "Re", "Re", "Re", "Re", "Re", "Re", "Re", "Re", "Re", "Re", "Re", "Re", "Re", "Re", "Re", "Re", "Re", "Re", "Re", "Re", "Re", "Re", "Re", "Re", "Re", "Re", "Re", "Re", "Re", "Re", "Re", "Re", "Re", "Re", "Re", "Re", "Re", "Re", "Re", "Re", "Re", "Re", "Re", "Re", "Re", "Re", "Re", "Re", "Re", "Re", "Re", "Re", "Re", "Re", "Re", "Re", "Re"], "positions_angstrom": [[-4.394, 4.64, 5.634], [-11.497, 4.64, 5.634], [-16.508, 9.675, 5.634], [0.214, 3.898, 5.5], [-6.89, 3.898, 5.5], [-13.993, 3.898, 5.5], [-2.516, 3.131, 6.036], [-9.619, 3.131, 6.036], [-14.631, 8.166, 6.036], [-2.346, 5.927, 6.412], [-9.449, 5.927, 6.412], [-16.553, 5.927, 6.412], [-0.858, 3.158, 6.676], [-7.962, 3.158, 6.676], [-12.973, 8.193, 6.676], [-0.282, 1.444, 6.914], [-5.293, 6.478, 6.914], [-12.396, 6.478, 6.914], [-4.953, 3.486, 7.589], [-12.057, 3.486, 7.589], [-17.068, 8.52, 7.589], [-4.372, 1.792, 7.921], [-9.384, 6.827, 7.921], [-16.487, 6.827, 7.921], [-0.746, 4.036, 8.24], [-7.85, 4.036, 8.24], [-14.953, 4.036, 8.24], [-2.745, 1.899, 8.644], [-7.756, 6.934, 8.644], [-14.86, 6.934, 8.644], [-3.301, 5.908, 9.067], [-10.404, 5.908, 9.067], [-17.508, 5.908, 9.067], [-0.826, 0.343, 9.182], [-5.837, 5.378, 9.182], [-12.941, 5.378, 9.182], [-2.224, 3.839, 10.42], [-9.316, 3.873, 10.283], [-14.282, 9.028, 10.51], [-4.746, 3.332, 10.517], [-11.975, 3.317, 10.502], [-16.83, 8.539, 10.578], [-0.272, 2.193, 10.942], [-7.41, 2.292, 10.603], [-12.437, 7.264, 11.247], [-0.246, 5.018, 11.629], [-7.431, 5.108, 11.231], [-14.232, 5.25, 11.6], [-5.861, 2.363, 11.521], [-10.747, 7.489, 11.79], [-17.843, 7.47, 11.609], [-2.952, 5.827, 11.905], [-10.052, 5.836, 12.076], [-17.051, 5.893, 11.828], [-2.896, 2.622, 12.773], [-9.967, 2.606, 12.557], [-14.652, 7.951, 12.752], [-2.644, 0.878, 13.138], [-7.227, 5.979, 12.784], [-14.016, 6.286, 13.04], [1.326, 3.107, 13.246], [-5.998, 3.324, 12.992], [-10.627, 8.48, 13.26], [-1.192, 0.78, 14.17], [-5.501, 6.211, 13.036], [-12.396, 6.286, 13.882], [-1.77, 5.169, 14.244], [-7.884, 5.179, 14.254], [-15.108, 5.657, 14.295], [-4.051, 4.439, 13.903], [-10.72, 4.512, 13.92], [-16.074, 9.657, 13.928], [-18.388, 10.607, 16.424], [-17.358, 13.103, 16.552], [-20.172, 12.784, 16.557], [-22.973, 12.471, 16.513], [-19.092, 15.3, 16.428], [-21.937, 15.003, 16.543], [-24.746, 14.709, 16.383], [-27.526, 14.319, 16.565], [-30.336, 13.983, 16.528], [-23.638, 17.2, 16.547], [-26.481, 16.867, 16.539], [-29.291, 16.524, 16.418], [-32.092, 16.173, 16.405], [-34.846, 15.928, 16.549], [-31.037, 18.711, 16.539], [-33.819, 18.384, 16.527], [-17.141, 11.501, 18.594], [-16.089, 14.037, 18.58], [-18.877, 13.731, 18.588], [-21.673, 13.398, 18.59], [-19.914, 11.177, 18.56], [-20.611, 15.916, 18.575], [-23.444, 15.587, 18.583], [-26.195, 15.271, 18.572], [-29.037, 14.974, 18.572], [-24.468, 13.089, 18.576], [-27.269, 12.756, 18.615], [-27.985, 17.465, 18.578], [-30.766, 17.147, 18.551], [-33.538, 16.838, 18.595], [-31.815, 14.653, 18.576], [-32.516, 19.359, 18.588], [-18.445, 10.566, 20.856], [-17.399, 13.083, 20.856], [-20.193, 12.768, 20.856], [-22.988, 12.454, 20.856], [-19.147, 15.286, 20.856], [-21.942, 14.971, 20.856], [-24.736, 14.656, 20.856], [-27.531, 14.342, 20.856], [-30.326, 14.027, 20.856], [-23.69, 17.174, 20.856], [-26.485, 16.859, 20.856], [-29.28, 16.544, 20.856], [-32.074, 16.23, 20.856], [-34.869, 15.915, 20.856], [-31.028, 18.747, 20.856], [-33.822, 18.433, 20.856], [-17.165, 11.51, 23.081], [-16.119, 14.027, 23.081], [-18.913, 13.712, 23.081], [-21.708, 13.398, 23.081], [-19.959, 11.195, 23.081], [-20.662, 15.915, 23.081], [-23.456, 15.6, 23.081], [-26.251, 15.286, 23.081], [-29.046, 14.971, 23.081], [-24.502, 13.083, 23.081], [-27.297, 12.768, 23.081], [-27.999, 17.488, 23.081], [-30.794, 17.174, 23.081], [-33.588, 16.859, 23.081], [-31.84, 14.656, 23.081], [-32.542, 19.377, 23.081]]}, "notes_on_the_results": {"warnings": ["The ceramic's top, from which the height is taken, is at its highest O, and 0.23 Å above the bare face's. Of the atoms in its outer 1 Å, 7 of 9 O have risen by 0.11 to 0.65 Å, 1 of 1 W has risen by 0.25 Å and 2 of 9 O have sunk by 0.14 to 0.48 Å. The rest have kept their heights within 0.1 Å."]}, "run_times": ["search of a film's placings with PET-MAD (136 atoms): 216 s on 16 vCPUs (AMD EPYC).", "r²SCAN+rVV10 relaxation of a slab, 5 runs (64 to 136 atoms): 172 to 844 s each on 16 vCPUs (AMD EPYC, Intel Xeon).", "r²SCAN+rVV10 levels of a slab (136 atoms): 205 s on 16 vCPUs (Intel Xeon)."]}